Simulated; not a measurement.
{"formula": "Nb2MoCo", "space_group": "P4/mmm", "property": "magnetocrystalline anisotropy and orbital moments", "method": {"name": "r²SCAN with spin–orbit coupling, in the projected form, by second variation, summed by tetrahedra", "program": "dft", "known_error": "On 20 ferromagnetic metals in our tests, given their measured structures and orders, it had the measured easy direction for 16 and the anisotropy constant within a factor of two for 10, but another order can reverse its sign. r²SCAN has no unique form for spins that can tilt. On 60 random magnets with small cells, in the DFT code but with smearing, older PAW data and coarser k-meshes, the spin–orbit part in its multicollinear form, which we trust less, differed from the projected form's by a median of 21%, and had the other sign for 6. In the projected form, second variation came within 10% of self-consistent runs for 56 of the 58 of those that had both."}, "notes": ["The anisotropy is for 0 K, and includes the dipolar energy. We haven't tested the orbital moments against measurements.", "The remaining notes are on the crystal's structure and ground state.", "r²SCAN puts the magnetic metals Cr, Fe and Co too low in energy beside many of their compounds, so one that has been made can seem unstable, most of all where that element is among its competing phases.", "r²SCAN can give a metal moments that are too large, or that the real one lacks, and can choose the wrong order."], "caution": "Some of these results are doubtful; see the notes after them.", "values": {"anisotropy_constant_MJ_per_m3": -0.005, "anisotropy_energy_meV_per_magnetic_atom": -0.002, "easy_plane_at_right_angles_to": "c", "direction_is_clear_of_the_k_point_error": false, "spin_magnetisation_T": 0.24, "orbital_moments_μB": {"spins along c": {"Co": 0.065}, "spins along a": {"Co": 0.066}}}, "structure": {"cell": {"a": 3.195, "c": 6.151}, "sites": [["Nb", "2g", 0, 0, 0.2541], ["Mo", "1c", 0.5, 0.5, 0], ["Co", "1d", 0.5, 0.5, 0.5]], "relaxed_in": "r²SCAN", "starting_structure": "a calculated one from the Alexandria database"}, "ground_state": {"method": "r²SCAN", "program": "dft", "energy_above_hull_meV_per_atom": 33, "magnetic_order": "ferromagnetic"}, "notes_on_the_results": {"notes": ["Spin–orbit coupling is added to the collinear state by second variation. In r²SCAN the spin moments within atomic spheres are Mo −0.12, Co 1.60 μB.", "The spins come out lying in the plane at right angles to c. Along c they cost 0.0020 meV per magnetic atom more, so K = −0.0050 MJ/m³, to within about 0.0162 from the k-points and how they are summed. K is too near its error, so which direction is easier isn't settled.", "In meV per magnetic atom, the energy along a less that along c is made of +0.0157 from spin–orbit coupling in second variation with smearing, −0.0027 from removing the smearing and −0.0150 from the dipolar fields between the atoms (without a sample's shape). Half the change in each element's spin–orbit energy is Nb +0.0748, Mo −0.0225, Co −0.0349. That splits what two elements cause together equally between them, and would add up to the first part if second order were exact.", "Orbital moments are means over a site's atoms, projected on orthogonalised (Löwdin) atomic orbitals, in second variation, and positive where parallel to the atom's spin.", "The anisotropy field 2|K|/M would be 0.052 T, but no field, magnetic hardness or energy product is given as a value, since K's sign isn't settled.", "The elements' parts nearly cancel, so second variation may be far off a self-consistent result.", "The dipolar part is summed over the spin density of the run without spin–orbit coupling. It leaves out each atom's field on itself, taking an atom to be all the points that lie nearest to it. With touching spheres as the atoms, it would be −0.0146 meV per magnetic atom, in place of −0.0150.", "In its projected form, r²SCAN sees the spin density only along the direction that is being tested, so a tilt of the spins away from that direction has no exchange field.", "The finest k-mesh has 4,608 points. The directions' energies are summed on it by tetrahedra, which have no smearing but converge more slowly with the k-mesh. The density, the spin and orbital moments and the elements' shares have a Gaussian smearing of 0.1 eV. The PAW data and the cutoff, of 561 eV, are the defaults of the DFT code."]}, "run_times": {"this_property": ["r²SCAN single point (4 atoms, 576 k-points, spin-polarised): 13 s on 4 vCPUs (Intel Xeon).", "NumPy and SciPy, dipolar sum over the spin density: 2 s on 4 vCPUs (Intel Xeon).", "r²SCAN single point with force-theorem magnetic anisotropy, continued from the converged state (4 atoms, 576 k-points, 4,608-point k-mesh for the non-self-consistent bands, spin-polarised): 90 s on 4 vCPUs (Intel Xeon).", "Together these used 7.0 vCPU-minutes."]}}